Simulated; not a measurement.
{"formula": "Ba3ZnRu2O9", "space_group": "P6_3/mmc", "property": "surface energy and band edges", "of": {"face": "(1 0 -1 1)", "terminations": ["BaO, with BaO at 0.71 Å beneath it as cut", "Zn, with Ba2O6 at 1.23 Å beneath it as cut"]}, "method": {"name": "r²SCAN on a slab", "program": "dft"}, "notes": ["The cut isn't flat, but goes round some atoms.", "The cut breaks 25.3 Ba–O (2.89 to 2.95 Å), 4.6 Zn–O (2.09 Å) and 1.2 Ru–O (1.90 Å) bonds per nm², for the two new faces together.", "The slab's two sides differ, so its energy and stress are their means, and any pair of numbers is in the order of the terminations.", "The slab is bare and stoichiometric. A learned potential (PET-OMat) chose its cut.", "The remaining notes are on the crystal's structure and ground state.", "r²SCAN can choose the wrong magnetic order, or give one to a crystal that really has none."], "caution": "Some of these results are doubtful; see the notes after them.", "structure": {"cell": {"a": 5.779, "c": 14.187}, "sites": [["Ba", "2b", 0, 0, 0.25], ["Ba", "4f", "1/3", "2/3", 0.0898], ["Zn", "2a", 0, 0, 0], ["Ru", "4f", "1/3", "2/3", 0.654], ["O", "6h", 0.5164, 0.0328, 0.25], ["O", "12k", 0.1716, 0.3432, 0.5838]], "relaxed_in": "r²SCAN", "starting_structure": "a calculated one from the Materials Project", "slab": {"atoms": 150, "thickness_A": 23.6, "surface_cell": {"a": 5.78, "b": 15.32, "gamma": 79.1}}}, "values": {"mean_surface_energy_J_per_m2": null, "ionisation_energy_eV": null, "electron_affinity_eV": null}, "ground_state": {"method": "r²SCAN", "program": "dft", "energy_above_hull_meV_per_atom": 0, "magnetic_order": "antiferromagnetic"}, "notes_on_the_results": {"notes": ["As cut, the slab has an electric field inside, from a polar cut or from charge that passes between its sides, and it wasn't relaxed. Another termination of this face needn't have one. Such a field tilts a slab's levels, and makes its energy depend on its thickness. So its figures are unreliable, and none is given as a value.", "The remaining notes are on the crystal's structure and ground state.", "Without a U, the gap in r²SCAN of a compound with moments on an open d shell can be several times too narrow.", "The ground state leaves out spin–orbit coupling, which is strong on Ru, and can change or remove the moments, and with them the order and any gap."], "on_the_method": {"known_error": "None applies, since it gives no value."}}, "run_times": {"this_property": ["The learned potential PET-OMat, first guess at the structure, which DFT may not use (30 atoms): 14 s on 4 vCPUs (AMD EPYC).", "The learned potential PET-OMat, screening and relaxations of candidate slabs, 4 runs: from 64 s (at most 96 atoms, 1 face) to 11 min (at most 200 atoms, 9 faces) on 16 vCPUs, summing to 18 min.", "r²SCAN relaxation in a fixed cell, 6 runs (spin-polarised, cell with vacuum): from 68 s (60 atoms, 6 k-points, 7 steps) to 13 min (90 atoms, 21 k-points, 7 steps) on 16 vCPUs, summing to 39 min.", "r²SCAN relaxation in a fixed cell (150 atoms, 21 k-points, spin-polarised, cell with vacuum, 7 steps): 26 min on 32 vCPUs (Intel Xeon).", "r²SCAN single point, 16 runs (spin-polarised): from 36 s (60 atoms, 6 k-points, cell with vacuum) to 13 min (90 atoms, 40 k-points, cell with vacuum) on 16 vCPUs, summing to 62 min.", "r²SCAN single point, 2 runs (30 atoms, spin-polarised): 42 s (32 k-points) and 2.5 min (48 k-points) on 4 vCPUs (Intel Xeon).", "r²SCAN single point, 3 runs (150 atoms, 40 k-points, spin-polarised, cell with vacuum): 18 to 37 min each on 32 vCPUs (Intel Xeon), summing to 86 min.", "r²SCAN single point with band energies, 2 runs (120 atoms, bands at 18 k-points, spin-polarised, cell with vacuum): 5.9 min (15 k-points) and 11 min (10 k-points) on 16 vCPUs.", "r²SCAN single point with band energies (30 atoms, 32 k-points, bands at 1 k-point, spin-polarised): 52 s on 4 vCPUs (Intel Xeon).", "HSE06 single point (30 atoms, 32 k-points, spin-polarised): 57 s on 16 vCPUs (AMD EPYC).", "HSE06 single point, 2 runs (6 k-points, spin-polarised, cell with vacuum): 5.2 min (60 atoms) and 21 min (90 atoms) on 16 vCPUs (Intel Xeon).", "HSE06 single point (90 atoms, 8 k-points, spin-polarised, cell with vacuum): 14 min on 32 vCPUs (AMD EPYC).", "Together these used 111 vCPU-hours.", "These runs were for 5 cuts of its faces together."]}}